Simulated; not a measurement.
{"formula": "Hg2SnS2Br2", "space_group": "P2_1/c", "property": "surface energy and band edges", "of": {"face": "(1 0 0)", "termination": "Br, with SnS at 0.32 Å beneath it as cut"}, "method": {"name": "r²SCAN+rVV10 on a slab, with HSE06 for the band edges that are marked so", "program": "dft", "known_error": "In our tests on ten faces, ionisation energies were on average 0.4 eV off in HSE06 and 0.8 in r²SCAN, and up to 1.1 and 1.7 too low (MgO), and seven faces' affinities 0.3 and 0.4 eV off on average, and up to 0.9 and 1.2; the surface energy is untested."}, "notes": ["The cut breaks 4.0 Sn–Br (2.95 Å) and 4.0 Sn–S (2.91 Å) bonds per nm², for the two new faces together.", "The slab is bare and stoichiometric. A learned potential (PET-OMat) chose its cut and starting positions, from which r²SCAN+rVV10 relaxed it, with its middle held. A reconstruction may have been missed.", "The values leave out spin–orbit coupling.", "The remaining notes are on the crystal's structure and ground state.", "The gap in r²SCAN+rVV10 is typically 20 to 30% too narrow, by our tests."], "caution": "The crystal's structure or ground state is in some doubt; see the notes after the results.", "values": {"surface_energy_J_per_m2": 0.28, "ionisation_energy_eV": 5.87, "electron_affinity_eV": 3.78, "ionisation_energy_hse06_eV": 6.16, "electron_affinity_hse06_eV": 3.47, "gap_at_face_eV": 2.09, "tensile_surface_stress_averaged_over_directions_N_per_m": 0.2, "outer_atoms_move_out_from_slab_middle_A": {"Br": 0.06}}, "structure": {"cell": {"a": 9.296, "b": 8.065, "c": 12.506, "beta": 123.79}, "sites": [["Hg", "4e", 0.0845, 0.1806, 0.1249], ["Hg", "4e", 0.2643, 0.0567, 0.8898], ["Sn", "4e", 0.3555, 0.5859, 0.0791], ["S", "4e", 0.2027, 0.5844, 0.5254], ["S", "4e", 0.3543, 0.1889, 0.7678], ["Br", "4e", 0.0535, 0.1084, 0.3795], ["Br", "4e", 0.3956, 0.6744, 0.8786]], "relaxed_in": "r²SCAN+rVV10", "starting_structure": "a calculated one from the Materials Project", "slab": {"atoms": 84, "thickness_A": 23.2, "surface_cell": {"a": 8.06, "b": 12.51, "gamma": 90.0}}}, "ground_state": {"method": "r²SCAN+rVV10", "program": "dft", "energy_above_hull_meV_per_atom": 8, "magnetic_order": "none"}, "notes_on_the_results": {"notes": ["Another cut of this face gives 0.3 J/m².", "The remaining notes are on the crystal's structure and ground state.", "Learned potentials relaxed some other structures of this formula and put them higher, and DFT didn't calculate them, so one may still be lower."]}, "run_times": {"this_property": ["The learned potential PET-OMat, first guess at the structure, which DFT may not use (28 atoms): 11 s on 4 vCPUs (AMD EPYC).", "The learned potential PET-OMat, screening and relaxations of candidate slabs, 3 runs (at most 128 atoms): from 2.5 min (1 face) to 7.6 min (13 faces) on 16 vCPUs, summing to 13 min.", "r²SCAN+rVV10 relaxation in a fixed cell, 2 runs (56 atoms, 4 k-points, cell with vacuum): 5 s (6 steps) and 6 s (8 steps) on one H100 GPU.", "r²SCAN+rVV10 single point, 2 runs (56 atoms, cell with vacuum): 25 s (6 k-points) and 51 s (9 k-points) on 16 vCPUs (AMD EPYC).", "r²SCAN+rVV10 single point, 3 runs (28 atoms): from 20 s (24 k-points) to 34 s (3×3×3 k-mesh) on 4 vCPUs, summing to 81 s.", "r²SCAN+rVV10 relaxation in a fixed cell, 6 runs (4 k-points, cell with vacuum): from 38 s (56 atoms, 6 steps) to 96 s (84 atoms, 8 steps) on 16 vCPUs, summing to 6.3 min.", "r²SCAN+rVV10 single point, 11 runs (cell with vacuum): from 13 s (56 atoms, 2 k-points) to 85 s (84 atoms, 9 k-points) on 16 vCPUs (AMD EPYC), summing to 7.2 min.", "r²SCAN+rVV10 single point with band energies, 5 runs: from 9 s (28 atoms, 18 k-points, bands at 1 k-point) to 2.8 min (84 atoms, 9 k-points, bands at 17 k-points, cell with vacuum) on 16 vCPUs, summing to 9.1 min.", "r²SCAN+rVV10 single point with band energies (28 atoms, 12 k-points, bands at 1 k-point): 24 s on 4 vCPUs (Intel Xeon).", "HSE06 single point with band energies (28 atoms, 18 k-points, bands at 4 k-points): 26 s on 32 vCPUs (AMD EPYC).", "HSE06 single point, 4 runs (56 atoms, cell with vacuum): from 61 s (2 k-points) to 2.5 min (4 k-points) on 16 vCPUs (AMD EPYC), summing to 6.0 min.", "Together these used 12 vCPU-hours and 11 s of an H100.", "These runs were for 4 cuts of its faces together."]}}